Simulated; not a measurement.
{"formula": "MgCl2·H2O", "space_group": "Pnma", "property": "relaxed structure and formation energy", "method": {"name": "r²SCAN+rVV10", "program": "dft", "known_error": "On molecular and organic crystals with hydrogen in our tests, none with a Hubbard U, it put 14 formation energies 0.1 eV per atom below their measured enthalpies, and made volumes 5% too small, on average. Its competing phases and elements may have used any of our builds. Put on one zero, their energies agreed within 0.13 meV per atom in nine of ten, but about one magnetic run in fifty ended in another state."}, "notes": ["A learned potential took the relaxation's first steps, and DFT finished it. No distortion of lower symmetry was looked for, except any that an order of spins or orbitals brings, so the crystal may be unstable against one.", "The hull is built from a list of measured and predicted phases of these elements, in the same method. Most of those were relaxed by a learned potential and then loosely by DFT, which in a few left the potential's cell as it was.", "The formation energy leaves out zero-point energy, which matters with so much hydrogen.", "A label such as H1 counts that element's sites, in the structure's order.", "The formation energy is relative to hcp Mg, O₂ molecules, H₂ molecules and Cl₂ molecules.", "Our list of phases has no other structure of this formula, so none was compared.", "The gap in r²SCAN+rVV10 is typically 20 to 30% too narrow, by our tests."], "structure": {"cell": {"a": 8.827, "b": 3.61, "c": 11.238}, "sites": [["Mg", "4c", 0.1839, 0.25, 0.0216], ["O", "4c", 0.3357, 0.25, 0.1531], ["H", "4c", 0.3106, 0.25, 0.2373], ["H", "4c", 0.4452, 0.25, 0.1447], ["Cl", "4c", 0.1873, 0.25, 0.4098], ["Cl", "4c", 0.4672, 0.25, 0.627]], "relaxed_in": "r²SCAN+rVV10", "before_relaxation": {"source": "a measured one from the Crystallography Open Database", "space_group": "Pnma", "cell": {"a": 8.917, "b": 3.634, "c": 11.477}, "sites": [["Mg", "4c", 0.1833, 0.25, 0.0192], ["O", "4c", 0.3251, 0.25, 0.1449], ["H", "4c", 0.3038, 0.25, 0.2287], ["H", "4c", 0.4348, 0.25, 0.1396], ["Cl", "4c", 0.187, 0.25, 0.4146], ["Cl", "4c", 0.4659, 0.25, 0.6253]]}}, "values": {"formation_energy_eV_per_atom": -1.698, "energy_above_hull_meV_per_atom": 0, "cohesive_energy_eV_per_atom": 3.69, "band_gap_eV": 6.31, "gap_is_direct": true, "least_direct_gap_eV": 6.31, "density_g_per_cm3": 2.1, "volume_Å3_per_atom": 14.92, "magnetic_order": "none", "dimensions_of_bonding": 1, "is_polar": false, "nearest_neighbours_Å": {"O–H": 0.97, "Mg–O": 1.99, "H–Cl": 2.22, "Mg–Cl": 2.48}, "neighbours": {"Mg": "1 O at 1.99 Å and 5 Cl (2 at 2.48 and 3 at 2.54 Å) [MgOCl₅ octahedron, angles 85 to 94°]", "O": "2 H at 0.97 Å (109° apart) and 1 Mg at 1.99 Å", "H1": "1 O at 0.97 Å, facing 1 Cl at 2.22 Å (O–H···Cl 164°)", "H2": "1 O at 0.97 Å, facing 1 Cl at 2.22 Å (O–H···Cl 170°)", "Cl1": "2 H at 2.22 Å (bonded to other atoms) and 2 Mg at 2.48 Å (Mg–Cl–Mg 94°)", "Cl2": "3 Mg at 2.54 Å"}, "shortest_distances_of_other_pairs_Å": {"Mg–Mg": 3.61}, "lowest_mixture_of_other_formulas": [{"formula": "MgCl2·2H2O", "space_group": "C2/m", "share_of_atoms": 0.75, "formation_energy_eV_per_atom": -1.512, "structure_is_from": "the Materials Project"}, {"formula": "MgCl2", "space_group": "R-3m", "share_of_atoms": 0.25, "formation_energy_eV_per_atom": -2.229, "structure_is_from": "the Materials Project"}], "energy_above_that_mixture_meV_per_atom": -7}, "measured": ["Measured at 434 K: a = 8.917 Å, b = 3.634 Å and c = 11.477 Å (Acta Crystallographica, Section B, 2007; COD 2102791). That crystal was hot, and may have another form when cold. The relaxed one has no thermal expansion. The relaxed volume is 3.7% smaller. In the measured cell, the relaxed fractional coordinates put every atom within 0.14 Å of its measured place. One Mg atom's nearest O in the measured crystal lies at 1.92 Å, and in the relaxed one those two lie 1.99 Å apart. Either the calculation or the measurement may be at fault, since published coordinates are often much less sure than the cell.", "Measured: formation enthalpy -231.15 kcal/mol for MgCl2(H2O).", "Measured: formation enthalpy -967.4 kJ/mol for MgH2Cl2O (298.15 K, solution calorimetry)."], "notes_on_the_results": {"notes": ["Through its 1 O and 5 Cl, Mg shares edges with 4 Mg.", "The strongest bonds, judged by their lengths, form chains, and the shortest contact between those is H–Cl at 2.22 Å. Between atoms other than H it is O–Cl at 3.17 Å.", "The relaxed crystal is itself among the listed phases, one from the Materials Project, and the Materials Project or the COD lists a sample in its space group.", "No moments survive from a start with parallel spins.", "The band gap is direct, at Γ."]}, "run_times": {"relaxation_and_ground_state": ["The learned potential PET-MAD, first guess at the structure, which DFT may not use (24 atoms): 11 s on 4 vCPUs (AMD EPYC).", "r²SCAN+rVV10 single point (24 atoms, 32 k-points, spin-polarised): 10 s on 16 vCPUs (AMD EPYC).", "r²SCAN+rVV10 relaxation, 2 runs (24 atoms): 10 s (120 k-points, 2 steps) and 14 s (32 k-points, 8 steps) on 16 vCPUs (AMD EPYC).", "r²SCAN+rVV10 single point with band energies, 2 runs (24 atoms, 32 k-points): 8 s (bands at 15 k-points) and 9 s (bands at 52 k-points) on 16 vCPUs (AMD EPYC).", "Together these used 14 vCPU-minutes."]}}